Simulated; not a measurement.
{"formula": "LaAgSb2", "space_group": "P4/nmm", "property": "optical response and colour of a metal", "method": {"name": "r²SCAN+rVV10", "program": "dft", "known_error": "In our tests on 21 metals, its reflectance near 633 nm missed the measured one by 4 percentage points in the median, but by 19 to 28 in copper, TiN and AuAl₂, and in an earlier test by 38 in VN."}, "notes": ["The spectrum is that of independent particles, without local fields or spin–orbit coupling. The free electrons' damping isn't calculated, but taken as 0.1 eV. The transitions between bands are smeared by 0.1 eV, and their lifetimes, which would smooth peaks and dips, are left out.", "A reflectance is a flat surface's at normal incidence, and the colour is that of its mirror reflection in daylight. They and ε are means over polarisations. The film is free-standing and has that mean ε, and the sunlight is AM1.5G. The sphere is far smaller than the wavelength, and a value for a range is a mean over photon energy. The dip is the lowest clear local minimum from 390 to 750 nm, and its place is only rough.", "r²SCAN+rVV10 puts the filled d bands of Ag too high, so any transitions from them begin too low, in a true metal by some tenths of an eV. r²SCAN+rVV10 misplaces the f levels of La, so the transitions from or to them are unreliable.", "The lowest plasmon is taken as the first energy at which ε₁ rises through zero with an ε₂ under 2, or under 5 if that zero is sharp. The strongest peak of energy loss can lie far higher. Over 8 eV ε₁ often grazes zero, so the plasmon can be many eV wide, and another zero could have counted. Its energy hasn't been tested against measurement."], "values": {"unscreened_plasma_energy_of_free_electrons_eV": 4.4, "least_unscreened_plasma_energy_over_polarisations_eV": 1.0, "polarisation_of_plasmon_and_onset": "across c", "lowest_plasmon_eV": 13.12, "interband_onset_eV": null, "reflectance_percent": {"450 nm": 48, "550 nm": 43, "633 nm": 44, "650 nm": 44}, "permittivity_at_633_nm": {"ε1": 7.1, "ε2": 14}, "dip_in_reflectance": {"wavelength_nm": 570, "reflectance_percent": 43}, "interband_ε2": {"0.5 eV": 19, "0.75 eV": 15, "1 eV": 11, "1.25 eV": 9.6, "1.5 eV": 12, "2 eV": 13, "3 eV": 18, "5 eV": 7.5}, "colour_CIELAB": {"L*": 72, "a*": 0, "b*": -5, "C*": 5}, "sunlight_absorbed_by_an_opaque_piece_percent": 49, "daylight_through_a_10_nm_film_percent": 28, "width_of_hyperbolic_range_eV": 0.84, "absorption_of_a_small_sphere_in_water_um2_per_um3": {"400 to 700 nm": 12, "700 to 1350 nm": 7.3}, "mean_interband_ε2_from_800_to_2500_nm": 13}, "measured": ["Measured: plasma energy 5.01 eV (single crystal, in the basal plane, 295 K, reflectivity)."], "structure": {"origin_choice": 2, "cell": {"a": 4.389, "c": 10.974}, "sites": [["La", "2c", 0.25, 0.25, 0.2612], ["Ag", "2a", 0.75, 0.25, 0], ["Sb", "2b", 0.75, 0.25, 0.5], ["Sb", "2c", 0.25, 0.25, 0.8319]], "relaxed_in": "r²SCAN+rVV10", "starting_structure": "a calculated one from the Materials Project"}, "ground_state": {"method": "r²SCAN+rVV10", "program": "dft", "energy_above_hull_meV_per_atom": 0, "magnetic_order": "none"}, "notes_on_the_results": {"notes": ["The free electrons' plasma energy is 4.40 eV (5.3 across c and 1.0 along c). The plasmon is given for light polarised across c, where the crystal conducts best. That polarisation's ε₁ first rises through zero at 1.44 eV, but with an ε₂ of 10 that is too damped to count as a plasmon. The lowest zero that is sharp, or has little loss, is the plasmon at 13.12 eV.", "Up to 8 eV, the mean ε₂ of the transitions between bands has a local peak of 18 at 2.5 eV. For light polarised across c, the ε₂ of the transitions between bands is already over 1 at 0.3 eV, the lowest energy that is looked at, so no onset is given. A clear window, in which it stays under 1 just above the plasmon, is looked for only where the plasmon lies under 5 eV.", "Between 0.5 and 5 eV, a small sphere of it in water absorbs with its most prominent peak at 1.37 eV, where its cross-section for each volume is 10 μm² per μm³ and ε is −2.3 + 10i for the polarisation that absorbs most. By 5 eV that cross-section has risen further, to 69. The sphere's plasmon needs ε₁ near −3.5 and a small ε₂.", "From 0.3 eV, the lowest energy that is looked at, to 1.14 eV the crystal is hyperbolic: ε₁ is negative for one polarisation and positive for another, and in both larger in size than ε₂. The loss matters least at 0.42 eV, where ε is −142 + 64i across c and 17 + 7.6i along c. Its upper end is set by the negative ε₁, where ε is −11 + 11i across c."]}, "run_times": {"this_property": ["r²SCAN+rVV10 single point with independent-particle optics (8 atoms, 294 k-points, 83 empty bands): 36 min on 4 vCPUs (AMD EPYC)."]}}